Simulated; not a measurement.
{"material": "amorphous SiO₂/largely crystalline HfO₂ with an oxide layer of 75% Ra and 25% Y", "family": "dipole layers between amorphous silica and largely crystalline hafnia", "design": {"dopant": "Ra", "codopant": "Y", "share": 25}, "added_cations_1e14_per_cm2": {"Ra": 5.44, "Y": 1.81}, "method": "Learned potentials made this structure. NEP89 quenched the two films, and PET-MAD relaxed them, and then, with every mass set to 25 u, melted the middle of the stack at 5000 K, held it at 3200 K for 4.5 ps, cooled it to 1400 K in 9 ps and then to 100 K, and relaxed it. r²SCAN at 500 eV (PAW, Γ point, dipole correction) then relaxed it for up to 12 steps, towards 0.12 eV/Å. Atoms tagged 0 stayed where the potentials put them, and those tagged 2 moved as one body. The undoped stacks' and crystalline oxides' values were calculated beforehand in the DFT code, with the same PAW files. A threshold shift is the vacuum step of a blank, which is the same stack with a layer of HfO₂, less this stack's.", "check_against_measurements": "This method missed its check: for six elements, differences between mean shifts were 0.32 V off, where 0.25 was allowed and predicting no change gives 0.44. That supports a large change's direction, and not its size. The other quantities are unchecked. No measured shift was compared for Ra. Measured with Y alone, in other stacks: −0.14 V for 0.1 nm of its oxide, and −0.22 V for 0.7 nm (Zheng et al., IEEE Transactions on Electron Devices, 2022).", "limits": "There is no silicon channel, gate metal or fixed charge, and the layer was put at the interface by hand. The potentials have no explicit long-range electrostatics. PET-MAD's energies favour large dipoles more than r²SCAN's do, so it probably exaggerates differences between layers. The slab's free faces can set its gap. The melt's height is fixed by an assumed volume for each oxide, which the added thickness mostly repeats.", "note": "This is one small glass. Its step scatters from glass to glass by 0.6 to 1.2 V, depending on the layer, so only the mean of many is a prediction. A state's shares are as the DFT code divides it among the atoms, and another division would give other shares.", "zero_of_the_shifts": "The blank only adds HfO₂ to HfO₂, which should shift nothing, yet its vacuum step lies 0.26 ± 0.05 V from that of the stack with no layer, for an unknown cause. So the zero of these shifts is unsure by about that much, and those from the blank were mostly more negative than the measured ones.", "threshold_shift_of_all_cells_V": {"mean": -0.952, "standard_error": 0.089, "cells": 128, "mean_from_the_stack_with_no_layer": -0.687}, "r2SCAN": {"vacuum_step_hafnia_less_silica_eV": 0.194, "slab_gap_eV": 3.757, "highest_filled_state_shares": {"O": 0.94, "Si": 0.0, "Hf": 0.03, "Ra": 0.03, "Y": 0.01}, "lowest_empty_state_shares": {"O": 0.73, "Si": 0.2, "Hf": 0.03, "Ra": 0.02, "Y": 0.02}, "threshold_shift_V": -1.484, "largest_force_left_eV_per_angstrom": 0.071, "dopants": {"Ra": {"effective_coordination_number": 6.3, "oxygen_bond_angstrom": 2.821, "share_of_its_oxygens_on_Si": 0.3, "share_of_its_oxygens_on_Hf": 0.9}, "Y": {"effective_coordination_number": 4.55, "oxygen_bond_angstrom": 2.204, "share_of_its_oxygens_on_Si": 0.3, "share_of_its_oxygens_on_Hf": 0.8}}, "Si_O_Si_bridges": 43, "oxygens_on_one_Si": 10, "O_O_bonds": 0}, "structure_from_the_learned_potentials": {"cell_angstrom": [10.5, 10.5, 30.0], "elements": "O Si O Si O O O Si Si Si Si O O O O O O O Si O O O O O O O O Si Si O O O Si Si Si Si O O O O O Si O Si Si O O Si O O O Si Si Si O O Si O O O O O O O O O O Si Si O O Si O O O Hf Hf O O O O Hf Hf O O Hf O O O Hf Hf O Hf O O O O O O Hf Hf Hf O Hf Hf O O O O O O O O O Hf Hf Hf O O O O Hf Hf O O O Hf O O Hf O Hf Hf O Hf O O O O Hf O O O O Ra Y O Ra Ra Ra O O Ra O O Ra O O Y O O", "tags": "00011100100010000111001100100010110000110000111000011111110011111011111012211122112222122111112111222211121111111112222122222211112121212212222211111111111111111", "positions_angstrom": [[5.39, 8.342, 5.832], [2.246, 3.444, 5.916], [2.34, 6.485, 7.9], [3.613, 8.979, 10.868], [6.64, 7.238, 12.647], [3.698, 3.054, 17.104], [1.194, 2.421, 5.198], [0.856, 8.887, 6.414], [7.817, 4.42, 10.055], [4.861, 2.137, 6.53], [2.404, 6.354, 6.271], [0.125, 1.775, 7.523], [9.392, 9.426, 10.613], [1.341, 10.381, 5.977], [5.27, 7.155, 8.148], [6.27, 3.005, 6.542], [5.158, 4.375, 8.391], [9.149, 5.238, 10.671], [2.045, 0.985, 10.978], [3.84, 4.425, 12.321], [3.773, 2.955, 5.623], [7.704, 4.504, 8.426], [7.988, 1.136, 14.93], [3.212, 3.666, 9.89], [3.962, 6.274, 5.902], [1.108, 8.76, 8.012], [5.08, 8.54, 10.342], [6.443, 4.4, 7.395], [5.823, 9.786, 6.446], [7.312, 9.922, 5.857], [7.255, 0.392, 10.179], [1.628, 7.661, 5.676], [2.724, 3.764, 11.428], [6.879, 1.805, 10.881], [0.986, 2.712, 8.503], [5.941, 8.342, 9.003], [6.418, 5.698, 6.403], [5.719, 9.681, 8.074], [3.342, 0.068, 10.623], [0.779, 0.068, 14.722], [4.353, 1.982, 8.082], [0.433, 1.247, 6.02], [5.031, 0.62, 5.972], [8.786, 10.09, 6.409], [10.042, 10.009, 12.039], [4.185, 6.431, 13.78], [3.656, 8.711, 12.446], [1.553, 7.498, 8.913], [9.752, 8.802, 6.146], [9.444, 0.815, 5.558], [1.853, 4.984, 5.581], [8.352, 4.502, 14.176], [0.223, 5.086, 10.218], [3.509, 7.9, 13.832], [1.04, 10.443, 11.683], [2.35, 2.262, 11.956], [8.192, 1.642, 13.449], [5.483, 2.432, 10.356], [0.121, 3.906, 9.15], [8.699, 10.322, 8.025], [7.519, 8.325, 9.411], [1.914, 7.709, 14.113], [6.637, 5.15, 10.856], [0.432, 6.602, 9.672], [1.442, 1.652, 9.639], [2.088, 3.343, 7.515], [1.311, 4.687, 11.371], [8.256, 9.823, 9.498], [4.56, 3.111, 9.204], [8.031, 2.867, 10.446], [6.832, 1.675, 12.496], [5.295, 6.881, 6.546], [4.265, 8.618, 15.086], [7.818, 0.684, 24.798], [7.49, 9.434, 22.984], [0.062, 8.083, 17.886], [3.842, 1.389, 18.254], [1.036, 7.669, 21.176], [10.258, 0.689, 24.747], [4.961, 9.44, 22.788], [3.709, 8.068, 20.339], [9.522, 5.239, 17.307], [1.127, 4.184, 23.273], [2.567, 4.183, 24.8], [5.008, 7.688, 24.746], [8.963, 5.934, 24.373], [1.13, 0.587, 21.212], [7.818, 4.184, 24.802], [2.24, 2.434, 22.985], [4.521, 6.261, 20.744], [5.595, 5.59, 12.577], [3.695, 0.156, 20.061], [10.356, 6.006, 20.456], [6.469, 0.592, 21.204], [2.568, 0.683, 24.799], [9.159, 4.811, 19.33], [3.482, 4.915, 19.939], [9.567, 1.892, 19.506], [7.49, 2.435, 22.986], [3.712, 5.933, 24.374], [3.713, 9.432, 24.373], [6.377, 4.185, 23.274], [8.872, 3.138, 13.44], [0.353, 8.796, 14.992], [2.121, 9.366, 20.577], [2.24, 9.434, 22.985], [9.102, 7.558, 19.485], [0.789, 6.232, 18.698], [3.144, 6.127, 16.723], [6.13, 5.567, 19.776], [5.785, 1.571, 18.313], [3.864, 10.173, 17.312], [2.015, 2.311, 19.023], [6.77, 9.278, 19.091], [0.676, 2.386, 20.43], [1.126, 0.684, 23.274], [8.964, 2.434, 24.375], [10.258, 4.189, 24.743], [10.212, 2.441, 22.789], [9.513, 9.257, 16.641], [7.818, 7.684, 24.799], [1.128, 7.684, 23.271], [8.963, 9.434, 24.374], [2.567, 7.682, 24.797], [10.212, 9.443, 22.788], [10.211, 5.943, 22.788], [3.592, 8.132, 16.896], [6.224, 7.755, 21.135], [0.909, 9.465, 19.076], [7.027, 7.209, 18.975], [2.24, 5.933, 22.985], [5.378, 9.602, 20.522], [6.377, 7.684, 23.273], [10.306, 6.734, 16.245], [6.377, 0.683, 23.273], [7.719, 6.284, 17.398], [7.49, 5.933, 22.987], [10.259, 7.689, 24.744], [9.873, 8.712, 13.018], [3.713, 2.433, 24.375], [4.962, 2.44, 22.791], [5.008, 4.188, 24.746], [5.008, 0.686, 24.745], [4.961, 5.943, 22.79], [1.485, 5.141, 14.53], [8.556, 7.148, 11.986], [5.309, 7.528, 17.809], [6.542, 10.093, 16.46], [7.138, 2.995, 19.894], [10.351, 1.469, 16.598], [1.623, 8.569, 16.689], [6.718, 4.632, 13.902], [5.537, 4.985, 16.399], [8.551, 4.278, 15.77], [0.577, 4.021, 16.89], [8.95, 10.012, 20.536], [9.208, 0.769, 12.523], [0.847, 4.3, 21.082], [2.381, 4.517, 18.124], [2.506, 8.067, 10.096], [9.171, 5.734, 13.525]]}, "structure_after_r2SCAN": {"cell_angstrom": [10.5, 10.5, 30.0], "elements": "O Si O Si O O O Si Si Si Si O O O O O O O Si O O O O O O O O Si Si O O O Si Si Si Si O O O O O Si O Si Si O O Si O O O Si Si Si O O Si O O O O O O O O O O Si Si O O Si O O O Hf Hf O O O O Hf Hf O O Hf O O O Hf Hf O Hf O O O O O O Hf Hf Hf O Hf Hf O O O O O O O O O Hf Hf Hf O O O O Hf Hf O O O Hf O O Hf O Hf Hf O Hf O O O O Hf O O O O Ra Y O Ra Ra Ra O O Ra O O Ra O O Y O O", "tags": "00011100100010000111001100100010110000110000111000011111110011111011111012211122112222122111112111222211121111111112222122222211112121212212222211111111111111111", "positions_angstrom": [[5.39, 8.342, 5.832], [2.246, 3.444, 5.916], [2.34, 6.485, 7.9], [3.591, 8.998, 10.884], [6.525, 7.427, 12.56], [2.941, 3.412, 16.68], [1.194, 2.421, 5.198], [0.856, 8.887, 6.414], [7.755, 4.51, 10.072], [4.861, 2.137, 6.53], [2.404, 6.354, 6.271], [0.125, 1.775, 7.523], [9.354, 9.586, 10.624], [1.341, 10.381, 5.977], [5.27, 7.155, 8.148], [6.27, 3.005, 6.542], [5.158, 4.375, 8.391], [9.111, 5.299, 10.652], [2.038, 1.012, 10.984], [3.79, 4.558, 12.212], [3.773, 2.955, 5.623], [7.704, 4.504, 8.426], [7.946, 1.326, 14.874], [3.145, 3.698, 9.834], [3.962, 6.274, 5.902], [1.108, 8.76, 8.012], [5.04, 8.546, 10.313], [6.443, 4.4, 7.395], [5.823, 9.786, 6.446], [7.312, 9.922, 5.857], [7.185, 0.481, 10.12], [1.628, 7.661, 5.676], [2.681, 3.82, 11.387], [6.815, 1.871, 10.881], [0.986, 2.712, 8.503], [5.941, 8.342, 9.003], [6.418, 5.698, 6.403], [5.719, 9.681, 8.074], [3.32, 0.082, 10.613], [0.601, 0.325, 14.552], [4.353, 1.982, 8.082], [0.433, 1.247, 6.02], [5.031, 0.62, 5.972], [8.786, 10.09, 6.409], [9.984, 10.19, 12.074], [4.049, 6.535, 13.807], [3.633, 8.753, 12.459], [1.553, 7.498, 8.913], [9.752, 8.802, 6.146], [9.444, 0.815, 5.558], [1.853, 4.984, 5.581], [8.116, 4.703, 14.17], [0.174, 5.102, 10.21], [3.39, 8.018, 13.9], [1.009, 10.5, 11.68], [2.372, 2.308, 11.918], [8.154, 1.832, 13.409], [5.401, 2.474, 10.374], [0.121, 3.906, 9.15], [8.699, 10.322, 8.025], [7.51, 8.38, 9.434], [1.784, 7.922, 14.11], [6.584, 5.306, 10.808], [0.417, 6.602, 9.63], [1.443, 1.646, 9.62], [2.088, 3.343, 7.515], [1.254, 4.706, 11.363], [8.22, 9.903, 9.514], [4.513, 3.132, 9.2], [7.946, 2.958, 10.464], [6.774, 1.744, 12.484], [5.295, 6.881, 6.546], [4.144, 8.746, 15.147], [7.406, 1.393, 24.639], [7.077, 10.143, 22.825], [-0.241, 8.64, 17.865], [3.416, 1.883, 17.946], [0.558, 8.395, 21.007], [9.846, 1.398, 24.588], [4.549, 10.15, 22.629], [3.271, 8.771, 20.55], [9.077, 5.768, 17.208], [0.715, 4.893, 23.114], [2.155, 4.892, 24.64], [4.596, 8.398, 24.587], [8.551, 6.643, 24.214], [0.711, 1.266, 21.069], [7.405, 4.893, 24.643], [1.828, 3.143, 22.826], [4.167, 6.907, 20.458], [5.451, 5.799, 12.528], [3.309, 0.767, 19.803], [9.994, 6.643, 20.368], [6.033, 1.19, 21.0], [2.156, 1.392, 24.64], [8.732, 5.502, 19.255], [3.147, 5.471, 19.792], [9.22, 2.5, 19.293], [7.078, 3.145, 22.827], [3.3, 6.643, 24.215], [3.301, 10.142, 24.214], [5.965, 4.895, 23.115], [8.727, 3.366, 13.447], [0.199, 9.073, 14.965], [1.729, 10.073, 20.456], [1.828, 10.143, 22.826], [8.758, 8.162, 19.33], [0.496, 6.804, 18.638], [2.935, 6.477, 16.644], [5.951, 6.043, 20.043], [5.268, 2.421, 17.93], [3.654, 10.55, 17.18], [1.669, 2.883, 18.912], [6.384, 9.744, 18.847], [0.28, 3.027, 20.261], [0.714, 1.393, 23.115], [8.551, 3.144, 24.216], [9.846, 4.899, 24.584], [9.8, 3.15, 22.63], [9.337, 9.738, 16.501], [7.406, 8.393, 24.64], [0.715, 8.394, 23.112], [8.551, 10.143, 24.215], [2.155, 8.392, 24.638], [9.799, 10.152, 22.628], [9.799, 6.652, 22.629], [3.33, 8.454, 16.969], [5.898, 8.431, 21.003], [0.571, 10.164, 18.874], [6.722, 7.637, 19.008], [1.828, 6.642, 22.826], [4.984, 10.167, 20.3], [5.965, 8.393, 23.114], [9.88, 7.246, 16.193], [5.964, 1.393, 23.114], [7.14, 6.756, 17.309], [7.078, 6.642, 22.828], [9.846, 8.398, 24.585], [9.702, 8.896, 13.017], [3.3, 3.142, 24.216], [4.55, 3.149, 22.632], [4.595, 4.897, 24.587], [4.596, 1.395, 24.586], [4.549, 6.652, 22.63], [1.378, 5.3, 14.593], [8.46, 7.29, 11.986], [4.614, 7.799, 18.484], [6.306, 10.426, 16.246], [6.752, 3.516, 19.792], [10.254, 1.854, 16.576], [1.425, 8.875, 16.69], [6.505, 4.772, 13.798], [5.216, 4.966, 16.358], [8.133, 4.606, 15.781], [0.121, 4.554, 16.879], [8.54, 10.618, 20.403], [9.192, 1.02, 12.434], [0.471, 4.946, 20.933], [1.958, 5.032, 18.052], [2.493, 8.068, 10.1], [8.97, 5.92, 13.534]]}, "run_times": ["melt and quench of 2 cells with the learned potential PET-MAD, 64 runs (161 atoms): 4,298 to 8,013 s each on 4 vCPUs (AMD EPYC).", "r²SCAN relaxation, 128 runs (161 atoms): 317 to 2,439 s each on 16 vCPUs (AMD EPYC, Intel Xeon).", "HSE06 single point, 4 runs (161 atoms): 705 to 939 s each on 16 vCPUs (AMD EPYC, Intel Xeon)."]}